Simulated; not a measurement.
{"formula": "Er4Si2O7S3", "space_group": "I4_1/amd", "property": "band gap under pressure", "method": {"name": "r²SCAN, from cells of slightly less and more volume with the shape and atoms relaxed, at 0 K", "program": "our DFT code", "known_error": "In our tests of r²SCAN on nine mostly stiff crystals without moments, the gap's dE/d ln V was on average 1.0 eV from the measured one and its dE/dP 7 meV per GPa, though a soft crystal's error per GPa can be many times that; none of those tests used our PAW files with 4f in the core."}, "notes": ["With 4f held in the core, the band edges are those of the other electrons, and the real crystal may have a 4f level between them.", "The remaining notes are on the crystal's structure and ground state.", "Er is calculated as trivalent, with its 4f electrons held in the core, so their moment and levels are left out. Its PAW file is pslibrary's, regenerated with an added f projector that was set by agreement with VASP.", "The gap in r²SCAN is usually too narrow, but the 4f levels that are left out, above all Pr's and Tb's, can really lie inside a wide gap, and make the real one narrower still."], "caution": "Some of these results are doubtful; see the notes after them.", "values": {"gap_slope_with_pressure_meV_per_GPa": 0.4, "gap_slope_with_log_volume_eV": -0.06, "least_direct_gap_slope_with_log_volume_eV": -0.06, "hydrostatic_bulk_modulus_GPa": 136}, "structure": {"origin_choice": 2, "cell": {"a": 11.568, "c": 13.473}, "sites": [["Er", "16g", 0.1723, 0.4223, 0.875], ["Er", "16h", 0, 0.0136, 0.3404], ["Si", "16h", 0, 0.1245, 0.0957], ["O", "8e", 0, 0.25, 0.1491], ["O", "16h", 0, 0.016, 0.1736], ["O", "32i", 0.1239, 0.1087, 0.041], ["S", "4a", 0, 0.75, 0.125], ["S", "4b", 0, 0.25, 0.375], ["S", "16f", 0.3542, 0, 0]], "relaxed_in": "r²SCAN", "starting_structure": "a measured one from the Crystallography Open Database"}, "ground_state": {"method": "r²SCAN", "program": "our DFT code", "energy_above_hull_meV_per_atom": 4, "band_gap_eV": 3.08, "magnetic_order_without_4f_moments": "none"}, "notes_on_the_results": {"notes": ["With 2% less and more volume (steps of 0.02 in ln V), and the shape and atoms relaxed, the pressure changes by +2.83 and −2.60 GPa, which is a bulk modulus of 136 GPa. Each 1% of volume changes a by 0.35% and c by 0.31%.", "The r²SCAN gap changes by 0 meV when squeezed and by −2 meV when stretched, so dE/d ln V is −0.06 eV and dE/dP is 0.4 meV per GPa. The two sides differ, so that slope is rough.", "The gap stays direct, so the least direct gap has nearly the same slope.", "Its elastic constants didn't settle whether the structure is mechanically stable, and these results are for it with its symmetry kept.", "A slope of under 1 eV in the volume is within the method's error, so even its sign is unsure."]}, "run_times": {"this_property": ["Our DFT code, r²SCAN relaxation in a fixed cell, 5 runs (64 atoms, 75 k-points): from 37 s (5 steps) to 2.2 min (6 steps) on 16 vCPUs, summing to 7.0 min.", "Our DFT code, r²SCAN single point with band energies, 3 runs (64 atoms, 16 k-points, bands at 25 k-points): 35 to 50 s each on 16 vCPUs (Intel Xeon), summing to 2.0 min.", "Together these used 2.4 vCPU-hours."]}}